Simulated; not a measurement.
{"formula": "K3BiTe3", "space_group": "P2_13", "property": "band gap", "method": {"name": "HSE06, without phonons or spin–orbit coupling, but for the values that name the coupling", "program": "dft", "known_error": "In our tests on 56 compounds of Tl, Pb or Bi, HSE06 without spin–orbit coupling missed the measured gap by 0.5 eV on average, and was usually too wide."}, "notes": ["HSE06's band edges were sought on its k-mesh, at points where the ground state's bands lie at or near their edges, and where its own levels pointed to a narrower gap. So a place that symmetry doesn't fix is usually taken from those bands, and is only rough.", "The change that spin–orbit coupling makes to the gap is from HSE06 made self-consistent with it.", "HSE06's band edges weren't searched for again with the coupling, so its gap with that may really be narrower.", "In our tests on 16 gaps under 4 eV, HSE06 with the coupling was 0.2 eV narrower than measured on average, and it can be 1 eV narrower in an ionic crystal.", "Coordinates of k are in the reciprocal axes of the conventional cell."], "caution": "The crystal's structure or ground state is in some doubt; see the notes after the results.", "structure": {"cell": {"a": 10.274}, "sites": [["K", "4a", 0.0737, 0.0737, 0.0737], ["K", "4a", 0.319, 0.319, 0.319], ["K", "4a", 0.8287, 0.8287, 0.8287], ["Bi", "4a", 0.5385, 0.5385, 0.5385], ["Te", "12b", 0.0014, 0.729, 0.1196]], "relaxed_in": "r²SCAN+rVV10", "starting_structure": "a measured one from the Crystallography Open Database"}, "values": {"band_gap_eV": 2.15, "gap_type": "indirect, but nearly direct", "valence_top_at": "near k = (0.11, 0, 0)", "conduction_bottom_at": "near k = (0.44, 0, 0)", "least_direct_gap_eV": 2.17, "least_direct_gap_at": "near k = (0.17, 0.17, 0.17)", "band_gap_with_spin_orbit_eV": 1.68, "gap_type_with_spin_orbit": "indirect", "least_direct_gap_with_spin_orbit_eV": 1.75}, "ground_state": {"method": "r²SCAN+rVV10", "program": "dft", "energy_above_hull_meV_per_atom": 0, "band_gap_eV": 1.75, "band_gap_with_spin_orbit_eV": 1.33, "magnetic_order": "none"}, "notes_on_the_results": {"notes": ["At their nearest, the two edges' k-points lie 0.20 Å⁻¹ apart.", "The remaining notes are on the crystal's structure and ground state.", "The ground state's band edges weren't searched for again with spin–orbit coupling, so its gap with that may be too wide."]}, "run_times": {"this_property": ["HSE06 single point with band energies (28 atoms, 2×2×2 k-mesh, bands at 3 k-points): 2.1 min on 32 vCPUs (AMD EPYC).", "HSE06 single point with band energies (28 atoms, 4 k-points, bands at 4 k-points): 92 s on 16 vCPUs (AMD EPYC).", "HSE06+SOC single point with band energies (28 atoms, 4 k-points, bands at 4 k-points): 5.6 min on 32 vCPUs (AMD EPYC).", "Together these used 4.5 vCPU-hours."]}}